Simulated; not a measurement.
{"formula": "LiAg2VO4", "space_group": "I-4", "property": "refractive index and optical absorption", "method": {"name": "r²SCAN by independent particles, moved to HSE06's gap, without excitons, local fields, phonons or spin–orbit coupling", "program": "dft", "known_error": "In our tests on 54 crystals with direct gaps over 1.2 eV, it missed the refractive index measured below the gap by 3% on average, while Abbe numbers were about a quarter too high, and absorption near the edge was often only half the measured."}, "notes": ["The onsets share the error of HSE06's gap. In our tests on 25 oxides of early transition metals to which it gave 2 to 4 eV, HSE06 missed the measured gap, mostly an edge of absorption, by 0.4 eV on average, and was usually too wide.", "The remaining notes are on the crystal's structure and ground state.", "r²SCAN puts Cu's and Ag's filled d levels too high, so such a compound's gap is typically 0.8 to 1.5 eV too narrow, and can close."], "structure": {"cell": {"a": 4.959, "c": 8.542}, "sites": [["Li", "2a", 0, 0, 0], ["Ag", "2b", 0, 0, 0.5], ["Ag", "2c", 0, 0.5, 0.25], ["V", "2d", 0, 0.5, 0.75], ["O", "8g", 0.1636, 0.268, 0.866]], "relaxed_in": "r²SCAN", "starting_structure": "a calculated one from the Alexandria database"}, "values": {"refractive_index_at_long_wavelengths": 2.11, "electronic_permittivity": 4.47, "refractive_index_at_589_nm": 2.2, "refractive_index_at_589_nm_by_polarisation": {"across c": 2.22, "along c": 2.15}, "birefringence_at_long_wavelengths": 0.058, "birefringence_at_589_nm": 0.071, "abbe_number": 18, "onset_of_direct_absorption_at_1_per_μm_eV": 3.55, "onset_above_band_gap_eV": 0.61, "onset_of_direct_absorption_at_10_per_μm_eV": 4.12, "direct_absorption_at_589_nm_per_μm": 0, "efficiency_of_an_ideal_solar_cell_0.5_μm_thick_by_direct_absorption_percent": 1.3}, "ground_state": {"method": "r²SCAN", "program": "dft", "energy_above_hull_meV_per_atom": 10, "magnetic_order": "none"}, "notes_on_the_results": {"notes": ["Every transition is moved up by 1.22 eV, which makes the least direct gap 3.19 eV, as in HSE06. The band gap in HSE06 is 2.94 eV, and without phonons nothing is absorbed between the two.", "The transition across r²SCAN's least direct gap, at Γ, is weak: its Kane energy 2|p|²/m is 0.03 eV, as a mean over polarisations (0.00 across c and 0.10 along c). No transition at that point up to 3.0 eV higher has a mean Kane energy of 1 eV.", "Direct absorption that is under 1 per μm, but can still matter in a thick piece, begins at the least direct gap of 3.19 eV.", "Some polarisation reaches 1 per μm at 3.40 eV, and at 3.56 eV all of them do, a spread of 0.16 eV. By axis, it is first reached at 3.56 eV across c and 3.40 eV along c.", "Up to 10 eV, the mean ε₂, smoothed by 0.1 eV, has peaks of 5.7 at 4.6 eV, 5.1 at 7.5 eV and 5.4 at 9.3 eV.", "Sunlight (AM1.5G) offers 2.2 mA/cm² above the band gap of 2.94 eV, of which a film 500 nm thick on a mirror, with no reflection at its front, absorbs 0.6 by direct transitions. With only the radiative loss of a perfect absorber with that gap, a film's efficiency would be 1.3%."]}, "run_times": {"this_property": ["HSE06 single point with band energies (8 atoms, 5×5×5 k-mesh, bands at 5 k-points): 26 s on 16 vCPUs (Intel Xeon).", "r²SCAN single point with independent-particle optics (8 atoms, 144 k-points, 36-point k-mesh for the optics, 68 bands, k·p interpolation between the k-points): 35 s on 4 vCPUs (Intel Xeon).", "r²SCAN single point with independent-particle optics (8 atoms, 144 k-points, 1 k-point for the optics, 17 empty bands): 20 s on 4 vCPUs (Intel Xeon).", "Together these used 11 vCPU-minutes."]}}